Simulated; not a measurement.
{"formula": "NH4(HF)4F", "space_group": "I4_1/a", "property": "lattice thermal conductivity", "of": {"temperature_K": 300}, "method": {"name": "the phonons' Boltzmann equation with three-phonon, four-phonon and isotope scattering, and wave-like tunnelling between branches, on forces from r²SCAN+rVV10", "program": "The DFT code, phono3py 4.13 and FourPhonon 1.3, with our own scripts for the force constants", "known_error": "In our tests near 300 K, some in PBEsol, crystals that were too anharmonic for this method or had imaginary modes came out at 0.3 to 4 times the measured value."}, "notes": ["An element's sites are numbered in the order in which the structure lists them.", "Wavevectors q are in the reciprocal axes of the conventional cell.", "The remaining notes are on the crystal's structure and ground state.", "In a crystal of molecules, the gap in r²SCAN+rVV10 was typically 35 to 45% narrower than by G₀W₀ in our tests."], "caution": "Some of these results are doubtful; see the notes after them.", "values": {"conductivity_W_per_m_K": null}, "structure": {"origin_choice": 2, "cell": {"a": 6.221, "c": 13.113}, "sites": [["N", "4a", 0, 0.25, 0.125], ["H", "16f", 0.0973, 0.1566, 0.1697], ["H", "16f", 0.1265, 0.1097, 0.6912], ["F", "4b", 0, 0.25, 0.625], ["F", "16f", 0.2091, 0.0144, 0.735]], "relaxed_in": "r²SCAN+rVV10", "starting_structure": "a measured one from the Crystallography Open Database"}, "ground_state": {"method": "r²SCAN+rVV10", "program": "dft", "energy_above_hull_meV_per_atom": 3, "magnetic_order": "none"}, "notes_on_the_results": {"notes": ["The conductivity isn't settled, since at 300 K the calculated widths of its phonons are on average 35.1% of their frequencies, counting none as over 100%, and we trust this perturbation theory only up to 8%. Without four-phonon scattering, whose calculated rates are unsure once they are so high, the mean width would be 8.6%. The fitted force constants give no imaginary phonon.", "Much of the heat would pass by tunnelling between modes, which this method overestimates in a crystal of weakly bound layers, chains or molecules. The solution itself came to 2.05 W/(m K), as a mean over directions. That and the figures below may be far off, and count as no values. In our tests, crystals that were too anharmonic mostly came out at 0.4 to 0.9 times their measured conductivities, but CuI at 4 times. The force constants were fitted to the forces in 50 randomly displaced supercells, with Born charges found by perturbation theory with r²SCAN.", "By direction, the solution came to 2.07 W/(m K) in the plane of a and b, and 2.01 along c. The lowest isn't settled, since much of it is tunnelling between modes, which this method overestimates across weakly bound layers or chains. The middle principal value, 2.07, may be too high, since 89% of it is tunnelling between modes, which this method overestimates across weakly bound chains or molecules.", "The heat capacity is 2.31 MJ/(m³ K). In displacements as large as classical thermal motion's, the cubic forces are 29% of the harmonic ones. The strongest bonds set that figure, which says little of a loosely held atom. Over all the modes, most of which carry little heat, the phonons' widths are on average 35.1% of their frequencies, and would be 8.6% without four-phonon scattering. Four-phonon collisions make 45% of the scattering of those that carry the heat.", "Half of the heat is carried by phonons below 41 cm⁻¹, and nine tenths below 86, in a spectrum that reaches 3438 and whose widest gap runs from 1750 to 2973. Half is carried by free paths of over 2.3 nm, in modes that hold 0.94% of the heat capacity. Half is carried by phonons that are faster than 1.8 km/s, and half by those that live longer than 1.2 ps. These medians follow whichever modes still carry the heat, so more scattering can raise them.", "By frequency, in steps of 20 cm⁻¹ from zero, the shares of the heat are 6, 41, 28, 13, 4, 1, 2 and 0%, with 5% above 160. By branch, counted from the lowest at each wavevector, the first 6 carry 25, 28, 23, 3, 4 and 3%, and the other 78 together 14%.", "These are the 8 modes with the largest shares of the heat on this mesh of 150 wavevectors, each with its number of equivalent wavevectors, its frequency, speed and lifetime, and their joint share: branch 3 at q = (1/5, 0, 0), ×4, 42 cm⁻¹, 3.6 km/s, 1.5 ps, 8.0%; branch 2 at q = (1/5, 0, 1/3), ×8, 31 cm⁻¹, 2.1 km/s, 2.4 ps, 6.8%; branch 2 at q = (1/5, 0, 0), ×4, 24 cm⁻¹, 2.0 km/s, 4.0 ps, 6.4%; branch 1 at q = (1/5, 0, 1/3), ×8, 21 cm⁻¹, 1.8 km/s, 2.6 ps, 5.7%; branch 3 at q = (0, 0, 1/3), ×2, 28 cm⁻¹, 3.2 km/s, 3.1 ps, 4.8%; branch 3 at q = (1/5, 0, 1/3), ×8, 52 cm⁻¹, 3.0 km/s, 0.76 ps, 4.6%; branch 1 at q = (1/5, 0, 0), ×4, 23 cm⁻¹, 2.1 km/s, 2.4 ps, 4.5%; branch 1 at q = (0, 0, 1/3), ×2, 20 cm⁻¹, 2.3 km/s, 4.2 ps, 3.1%. The modes nearest Γ also stand for the longer waves that the mesh misses, so their shares, and those of the lowest frequencies, depend on the mesh. The four-phonon rates are sampled at random, so the lifetime and share of a mode that is scattered mostly that way can be far off.", "It would be 13% higher without four-phonon scattering, the same with one isotope of each element, and the same by relaxation times, which treat every collision as resisting the flow. Tunnelling between modes gives 90% of it, or 1.8 W/(m K), which is left out of the shares of the heat above. Our own correction for the longest sound waves, which phono3py's mesh samples poorly, gives 2% of the conductivity. In grains of 100 nm, whose walls scatter every phonon, it is 2.04 W/(m K), or 100% as much. That includes 1.8 W/(m K) of tunnelling, which was calculated again with the walls' scattering added to the modes' widths. Of the heat in those grains, tunnelling aside, half is carried below 42 cm⁻¹ and nine tenths below 87, and the lowest three branches carry 75%. Tunnelling isn't calculated again for the mean values without four-phonon scattering and with one isotope of each element, but is held at 1.8 W/(m K).", "By the fitted force constants, the lowest optical mode at Γ is 81 cm⁻¹, moving the atoms mostly perpendicular to c, with 78% of its kinetic energy on F (59% on F2 and 20% on F1) and 14% on N; and the lowest mode of the waves that double the cell, at q = (1/2, 1/2, 0), is 44 cm⁻¹, with 88% of its kinetic energy on F (70% on F2 and 18% on F1). A mode can be low because its atoms are heavy, so these shares needn't show which atom is held most loosely.", "At 300 K its phonons are strongly damped. Heat then also shifts their frequencies, which is left out, and can change the value by a third or more. The widths and the four-phonon share may be too high, and the conductivity too low, since the crystal has stiff bonds, with phonons up to 3438 cm⁻¹, and where such bonds swing, as in a molecular ion, this method can overstate four-phonon scattering. Hydrogen's zero-point motion is large, and its effect on the force constants is left out. In our test, r²SCAN gave LiH 1.5 times its measured conductivity, and NaH 3 times a pressed pellet's.", "A separate calculation of its harmonic spectrum, by frozen waves, found no imaginary mode at its own wavevectors.", "The remaining notes are on the crystal's structure and ground state.", "Its volume ends 9% smaller than in the measured structure from which it began. The calculation leaves out thermal and zero-point expansion."]}, "run_times": {"this_property": ["Drawing of randomly displaced supercells: 3 s on 4 vCPUs (Intel Xeon).", "r²SCAN+rVV10 single point, 52 runs: from 4 s (112 atoms, 2 k-points) to 32 s (84 atoms, 18 k-points) on 16 vCPUs, summing to 7.4 min.", "r²SCAN+rVV10 single point, 2 runs (84 atoms, 2 k-points): 9 to 12 s each on 4 vCPUs (Intel Xeon).", "r²SCAN DFPT permittivity and Born charges with their ground state (28 atoms, 36 k-points, further k-points of its own for the field's response): 9 s on 16 vCPUs (Intel Xeon).", "phono3py and FourPhonon, phonon Boltzmann transport with three-phonon scattering and randomly sampled four-phonon processes, after a fit of force constants to given forces (28 atoms, 150 three-phonon q-points): 4.2 min on 16 vCPUs (AMD EPYC).", "Together these used 3.2 vCPU-hours."]}}